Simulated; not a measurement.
{"formula": "BaMgF4", "space_group": "Cmc2_1", "property": "second-order optical susceptibility", "method": {"name": "r²SCAN perturbation theory to third order, for the electrons at low frequency with the ions held", "program": "Our DFT code, with our own scripts for the figures over directions", "known_error": "In our tests on 17 crystals with gaps over 1.5 eV in r²SCAN, a main entry was typically 15% from the one measured with infrared light and at worst 3 times it, in NaNO₂, and small entries were far rougher."}, "notes": ["The response has local fields but no excitons, and keeps r²SCAN's own gap, which is about 8.0 eV on its k-mesh, though a mesh can miss the band edges.", "d is half of χ⁽²⁾, in Voigt's notation with x, y and z along a, b and c. Symmetry, and Kleinman's at low frequency, gives the entries that aren't listed, and all change sign in the inverted crystal.", "A powder's d is Kurtz and Perry's root mean square over orientations, which ignores phase matching. The largest d is a size, without its sign.", "Miller's ratio is the powder's d over the cube of the mean linear susceptibility.", "A direction in square brackets is a lattice vector's.", "The remaining notes are on the crystal's structure and ground state.", "The gap of a halide in r²SCAN is typically 25 to 35% too narrow, by our tests."], "values": {"powder_d_pm_per_V": 0.04, "largest_d_with_pump_and_harmonic_polarised_alike_pm_per_V": 0.07, "light_polarised_for_that_d": "along [201]", "d_pm_per_V": {"d31": -0.06, "d32": 0.01, "d33": 0.01}, "refractive_indices_for_light_polarised": {"along a": 1.504, "along b": 1.476, "along c": 1.497}, "miller_ratio_pm_per_V": 0.021}, "measured": ["Measured: refractive index 1.4666 (single crystal, at 587.725 nm, middle principal value, 295 K).", "Measured: refractive index 1.4604 (at 1064 nm, along c).", "Measured: refractive index 1.4674 (single crystal, greatest principal value).", "Measured: refractive index 1.467 (at 532 nm, along c)."], "structure": {"cell": {"a": 4.124, "b": 14.477, "c": 5.819}, "sites": [["Ba", "4a", 0, 0.148, 0], ["Mg", "4a", 0, 0.4141, 0.0366], ["F", "4a", 0, 0.079, 0.5453], ["F", "4a", 0, 0.3039, 0.2337], ["F", "4a", 0, 0.333, 0.772], ["F", "4a", 0, 0.4753, 0.3462]], "relaxed_in": "r²SCAN", "starting_structure": "a measured one from the Crystallography Open Database"}, "ground_state": {"method": "r²SCAN", "program": "our DFT code", "energy_above_hull_meV_per_atom": 4, "magnetic_order": "none"}, "repeats": [{"of": "the static χ⁽²⁾", "report": ["Static χ⁽²⁾: ABINIT reaches it only in the LDA, so both programs were run in that, on the same structure. ABINIT, with norm-conserving potentials, gives a powder's d of 0.05 pm/V, and our DFT code 0.05. With their difference added, in proportion, to the tensor in r²SCAN, the powder's d is 0.04 pm/V, and the largest with pump and harmonic polarised alike 0.07.", "The repeat adds ABINIT's difference from our DFT code, which is known only in the LDA. So it tests neither our DFT code's nonlinear response in any other functional, nor our own scripts, which work out the figures for both codes."], "run_times": {"this_calculation": ["Our DFT code, LDA DFPT Raman tensors and χ⁽²⁾ with their ground state (12 atoms, 48 k-points, 100-point k-mesh for the density and further k-points of its own for the field's response): 18 s on 16 vCPUs (AMD EPYC)."]}}], "run_times": {"this_property": ["Our DFT code, r²SCAN DFPT Raman tensors and χ⁽²⁾ with their ground state (12 atoms, 48 k-points, 100-point k-mesh for the density and further k-points of its own for the field's response): 31 s on 16 vCPUs (AMD EPYC)."]}}